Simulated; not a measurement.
{"formula": "Ni2Zn", "space_group": "C2/m", "property": "orbital make-up of the electronic states", "method": {"name": "r²SCAN, with Löwdin's projections of the states", "program": "our DFT code", "known_error": "In our tests on 61 crystals, our DFT code and VASP agreed within 0.05 eV on a centre and 1 point on a share nine times in ten, but another choice of orbitals often changes a share by 10 to 60% of itself, and typically moves a centre by 0.1 eV, or by 0.3 for an early metal's d and 0.7 for a metal's p."}, "notes": ["Our DFT code projects the states on free atoms' orbitals, made orthogonal by Löwdin's method, and our own script averages over energy, so counts and shares are approximate.", "A shell's centre is the mean energy of the middle 80% of its filled states, over all its element's atoms, and its marks are the means around their 10% and 90% points. Its count includes its share of the bonds, so a formally empty shell has one too.", "In our tests against measurement (in arXiv:1505.05245 and arXiv:2007.11150), r²SCAN put the d states of Zn and Cd 1.6 to 3.2 eV too high.", "Energies are from the Fermi level, and states are counted down to −12 eV, or −17 for Zn 3d. A shell may have gaps between its marks, so its centre is a mean and needn't be a level. Weight in a distant band can pull a mark far out, and the centre too.", "Densities of states are of both spins, and are converged to about 5%, except beside narrow peaks and in dips. Those at the Fermi level are averaged over about 0.1 eV, so beside a steep edge they take in its tail.", "The rest of the states lies in shells that aren't named, such as most elements' outer s, or in no orbital, as between the atoms. Most metals' empty p shells aren't projected on, so their neighbours' counts and shares take in part of that weight."], "caution": "The crystal's structure or ground state is in some doubt; see the notes after the results.", "structure": {"cell": {"a": 12.796, "b": 2.564, "c": 4.268, "beta": 106.55}, "sites": [["Ni", "4i", 0.0844, 0, 0.2615], ["Ni", "4i", 0.2504, 0, 0.7433], ["Zn", "4i", 0.4145, 0, 0.2348]], "relaxed_in": "r²SCAN", "starting_structure": "a calculated one from the Alexandria database"}, "values": {"filled_shells": {"Ni 3d": {"electrons_per_atom": 9.0, "centre_eV": -1.84, "lower_mark_eV": -3.6, "upper_mark_eV": -0.6}, "Zn 3d": {"electrons_per_atom": 10.0, "centre_eV": -7.46, "lower_mark_eV": -7.9, "upper_mark_eV": -6.7}}, "states_at_the_fermi_level_per_eV_per_atom": 0.65, "mean_states_per_eV_per_atom_in_ranges_from_the_fermi_level": {"−1.5 to 0 eV": 1.77, "−0.3 to 0 eV": 0.76, "0 to 0.3 eV": 0.63, "0 to 1.5 eV": 0.43}, "shares_at_the_fermi_level_percent": {"Ni 3d": 83, "Zn 3d": 1, "the rest": 16}, "states_at_the_fermi_level_per_eV_per_atom_of_its_element": {"Ni 3d": 0.82, "Zn 3d": 0.012}}, "ground_state": {"method": "r²SCAN", "program": "our DFT code", "energy_above_hull_meV_per_atom": 38, "magnetic_order": "ferromagnetic"}, "notes_on_the_results": {"notes": ["Within 1.5 eV of the Fermi level the density of states, per eV and atom and averaged over about 0.1 eV, is highest (2.60) at −0.90 eV. It stays above half of that from −2.93 to −0.38 eV, which reaches beyond those 1.5 eV. Within 1.5 eV of the Fermi level it is lowest (0.30) at +1.45 eV.", "The remaining notes are on the crystal's structure and ground state.", "Another structure of this formula, one built by analogy with a form of Pd₂Zn, in space group Pnma, lies 9 meV per atom below the crystal.", "DFT often gives a metal weak moments that the real one lacks, so this one's may not be real."]}, "run_times": {"this_property": ["Our DFT code, r²SCAN single point with density of states (6 atoms, 1,764 k-points, 10,816-point k-mesh for the density of states, spin-polarised): 4.0 min on 16 vCPUs (Intel Xeon)."]}}